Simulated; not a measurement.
{"formula": "CuMnBr6", "space_group": "C2/m", "property": "magnetic ground state among collinear orders", "method": {"name": "r²SCAN+U+rVV10 (U = 3 eV on Cu and 1.7 eV on Mn)", "program": "dft", "known_error": "On oxides and halides with a U in our tests, it told rightly whether a magnet has a net moment or is an antiferromagnet in 158 of 184, missed measured ordered moments by 0.3 μB on average, and gave an order to 10 of 11 that really have none. Its competing phases and elements may have used any of our builds. Put on one zero, their energies agreed within 0.13 meV per atom in nine of ten, but about one magnetic run in fifty ended in another state."}, "notes": ["The moments are spins alone, and a site's is that within a sphere whose radius is about 0.4 of its atom's shortest bond.", "A label such as Br1 counts that element's sites, in the structure's order.", "In our tests on five chlorides and bromides, the gap in r²SCAN with a U was up to 1.5 eV too narrow.", "Where Cu is beyond divalent, the gap and the moments can be false: r²SCAN with a U gave both to LaCuO₃, whose films are paramagnetic metals (Wang et al., arXiv:2504.07369, 2025)."], "caution": "Some of these results are doubtful; see the notes after them.", "structure": {"cell": {"a": 6.522, "b": 10.861, "c": 6.232, "beta": 98.6}, "sites": [["Cu", "2a", 0, 0, 0], ["Mn", "2c", 0, 0, 0.5], ["Br", "4i", 0.3312, 0, 0.75], ["Br", "8j", 0.1349, 0.1569, 0.2667]], "relaxed_in": "r²SCAN+U+rVV10 (U = 3 eV on Cu and 1.7 eV on Mn)", "starting_structure": "a calculated one from the Alexandria database"}, "values": {"magnetic_order": "ferrimagnetic", "kind_of_order_is_decided_in_this_method": false, "net_moment_μB_per_formula_unit": 2.0, "magnetisation_T": 0.11, "site_moments_μB": {"Cu": -0.47, "Mn": 3.57, "Br1": -0.11, "Br2": -0.18}, "list_of_orders": [{"order": "the ground state's order (spins opposed in all of the Cu–Mn pairs at 3.12 Å and none of the Cu–Cu pairs at 6.31 Å)", "energy_meV_per_magnetic_atom": -18.2}, {"order": "spins opposed in all of the Cu–Mn pairs at 3.12 Å and half of the Cu–Cu pairs at 6.31 Å", "energy_meV_per_magnetic_atom": -16.3}, {"order": "spins opposed in all of the Cu–Mn pairs at 3.12 Å and all of the Cu–Cu pairs at 6.31 Å", "energy_meV_per_magnetic_atom": -16.2}, {"order": "parallel spins", "energy_meV_per_magnetic_atom": 0}]}, "ground_state": {"method": "r²SCAN+U+rVV10", "program": "dft", "energy_above_hull_meV_per_atom": 133}, "notes_on_the_results": {"notes": ["By their coarse meshes of k-points, the list's energies can be several meV off.", "The magnetic order is undecided, since the lowest states are too close to rank with confidence. One of them has opposed spins and no net moment, and the values are for another. Spins are opposed in all of the Cu–Mn pairs at 3.12 Å.", "This is the lowest state found from 15 collinear starts. The list's distances and energies, per Cu or Mn atom, are from rougher runs with fewer k-points, on the structure relaxed from parallel spins. With the two compared states relaxed and with the full k-points, this state lies 18.8 meV per Cu or Mn atom below parallel spins. The gap depends on the order: in r²SCAN+U+rVV10 and on the same k-points, another state, with opposed spins and no net moment, has a gap that is 0.08 eV wider. The list leaves out further states, from −14.4 up.", "The electrons with a U may settle in several states, and this is the lowest that a search found in this cell."]}}